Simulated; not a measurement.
{"material": "Pm-3m Ti₃AlN(100) on Cmcm BaPd(010)", "family": "joints between two conductors", "design": {"substrate": "BaPd", "film": "Ti3AlN", "fit": 1}, "method": "One abrupt interface between two stoichiometric slabs in vacuum, at 0 K, with the film strained to the substrate. Indices are on the axes of each space group's standard setting. Each crystal was relaxed beforehand in r²SCAN+rVV10 in VASP. The learned potential PET-MAD ranked its faces and endings, and with D3 chose the arrangement, and but for magnetic metals and some other magnets set the film's thinning and inner displacements and each slab's far face, which DFT holds as they are. r²SCAN+rVV10 in our DFT code (PAW, 480 eV, dipole correction) relaxed up to 6 Å on each side of the interface, and the same atoms of each slab alone, for up to three pairs of endings. The values are those of the pair with the highest work of separation less the cost of its two cuts, which is the potential's less what the bare slabs gain in DFT.", "check_against_measurements": {"summary": "The works were compared with published values for 30 pairs. The 6 pairs of solid elements, whose values rest on estimated surface energies, were 0.27 J/m² off (root mean square), but the 24 of a metal on a carbide, nitride or boride, mostly measured as liquid drops and then raised by 28% (the median by which the solid metals' calculated surface energies exceed their liquids' measured surface tensions), were 1.3 J/m² too high on average, and their differences hardly beat predicting none (1.15 against 1.26 J/m²). The work functions of 41 faces, nearly all of elements, were 0.31 eV off, and 0.11 eV too low on average. Works between other compounds, and the distance, are unchecked. About a fifth of the library was added after this comparison: most of its magnets, ordered alloys and semimetals, every crystal of over 24 atoms, and those with Pr, Nd or a noble gas.", "properties": {"work of separation": {"bar": "missed, with an error in a change of 1.18 J/m², against a bar of 0.45 and 1.44 for predicting no change", "least_change_taken_as_resolved": "1.45 J/m²"}, "contact potential": {"bar": "missed, with an error in a change of 0.41 eV, against a bar of 0.30 and 0.82 for predicting no change", "least_change_taken_as_resolved": "0.45 eV"}}}, "warnings": ["Nothing tests how far the two crystals would react in time, or whether this interface could be grown. Other faces, endings or oxygen contents can give very different values."], "caution": "Some of these results are doubtful; see the notes after them.", "substrate": {"formula": "BaPd", "space_group": "Cmcm", "lattice_lengths_A": [4.395, 11.812, 4.611], "face": "(010)", "cells_in_the_ending": 1, "outer_planes_before_relaxing": "Ba, Pd at 0.8 Å, Pd at 2.5 Å", "on_the_relaxed_bare_face": "each element's outermost atom lies at a depth of 0.0 Å for Ba and 1.0 Å for Pd", "bare_work_function_eV": 2.18}, "film": {"formula": "Ti3AlN", "space_group": "Pm-3m", "lattice_lengths_A": [4.11, 4.11, 4.11], "face": "(100)", "cells_in_the_ending": 1, "outer_planes_before_relaxing": "TiAl, Ti₂N at 2.1 Å", "on_the_relaxed_bare_face": "each element's outermost atom lies at a depth of 0.0 Å for Ti, 0.0 Å for Al and 2.0 Å for N", "note": "The lattice lengths are the unstrained crystal's, and the bare levels the strained film's.", "bare_work_function_eV": 4.28}, "fit": "5 cells of Ti₃AlN(100) on 4 of BaPd(010), with [02-1] along [100], in 81.1 Å² and 107 atoms; the film is strained by +0.4% and −4.3% in the plane and +2.4% along its normal", "values": {"work_of_separation_J_per_m2": 1.5, "shortest_distance_across_A": 2.53, "contact_potential_eV": 2.1}, "standard_errors": {}, "definitions": {"work_of_separation_J_per_m2": "The energy to part the interface into two relaxed slabs, with the film still strained.", "shortest_distance_across_A": "The shortest distance between an atom of the substrate and one of the film.", "contact_potential_eV": "The film's work function less the substrate's, on the bare faces that join."}, "search": ["the learned potential PET-MAD, with D3's dispersion, relaxed 32 placings of 2 pairs of endings, and has a work of separation of 1.56 J/m² for this one", "BaPd ends, before relaxing and in one cell of its face, in Ba, Pd at 0.8 Å, Pd at 2.5 Å", "Ti₃AlN ends, before relaxing and in one cell of its face, in TiAl, Ti₂N at 2.1 Å"], "other_endings": ["in the same DFT with Ti₃AlN ending in Ti₂N, TiAl at 2.1 Å, which ranks 0.48 J/m² behind: contact potential +1.54 eV and work of separation 1.03 J/m², with a bare work function of 3.72 eV for Ti₃AlN and Ti–Pd nearest across (its joined cell's furthest atom, of Pd, moved 1.84 Å; less sure, for a rearranged joined cell and the start of a reaction or of mixing)"], "bonding": "shortest distance across 2.53 Å (Al–Pd, the film's atom first); contacts within 1.17 times their covalent radii and 0.7 Å of both atoms' shortest: Al–Pd 9.9 per nm² at 2.53–2.93 Å, Ti–Pd 9.9 per nm² at 2.55–2.81 Å, Ti–Ba 2.5 per nm² at 3.25–3.26 Å", "structure": {"cell_A": [[8.789, 0.0, 0.0], [0.0, 9.222, 0.0], [0.0, 0.0, 35.84]], "symbols": "Ba Pd Pd Ba Ba Pd Pd Ba Ba Pd Pd Ba Ba Pd Pd Ba Ba Pd Pd Ba Ba Pd Pd Ba Ba Pd Pd Ba Ba Pd Pd Ba Ti Ti N Ti Al Ti Ti N Ti Al Ti Ti N Ti Al Ti Ti N Ti Al Ti Ti N Ti Al Ti Ti N Ti Al Ti Ti N Ti Al Ti Ti N Ti Al Ti Ti N Ti Al Ti Ti N Ti Al Ti Ti N Ti Al Ti Ti N Ti Al Ti Ti N Ti Al Ti Ti N Ti Al Ti Ti N Ti Al", "substrate_atoms": 32, "positions_from_the_learned_potential_A": [[2.2, 1.16, 6.64], [8.79, 3.47, 7.62], [0.0, 1.16, 9.13], [2.19, 3.46, 9.96], [0.02, 1.16, 12.76], [2.18, 3.53, 14.01], [1.91, 1.79, 16.73], [4.82, 3.21, 15.68], [2.2, 5.77, 6.64], [8.79, 8.08, 7.62], [0.0, 5.77, 9.13], [2.19, 8.07, 9.96], [8.77, 5.76, 12.55], [2.19, 8.06, 12.99], [2.44, 4.8, 16.83], [3.94, 8.11, 15.68], [6.59, 1.16, 6.64], [4.39, 3.47, 7.62], [4.4, 1.16, 9.13], [6.59, 3.46, 9.96], [4.38, 1.14, 12.54], [6.58, 3.46, 12.99], [6.81, 0.35, 16.71], [8.35, 3.5, 15.68], [6.59, 5.77, 6.64], [4.39, 8.08, 7.62], [4.4, 5.77, 9.13], [6.59, 8.07, 9.96], [4.4, 5.75, 12.76], [6.57, 8.39, 14.02], [6.31, 6.51, 16.85], [0.37, 7.86, 15.67], [3.5, 7.5, 28.85], [0.86, 8.42, 28.86], [1.74, 6.58, 29.2], [1.74, 6.58, 26.94], [2.62, 0.13, 26.95], [3.5, 7.5, 24.85], [0.86, 8.43, 24.85], [1.74, 6.58, 24.84], [1.76, 6.59, 22.76], [2.62, 0.13, 22.77], [3.51, 7.47, 20.58], [0.87, 8.43, 20.64], [1.74, 6.59, 20.69], [1.71, 6.55, 18.6], [2.59, 0.11, 18.59], [5.25, 3.81, 28.85], [2.62, 4.74, 28.86], [3.5, 2.89, 29.2], [3.5, 2.89, 26.94], [4.38, 5.66, 26.95], [5.25, 3.81, 24.85], [2.62, 4.74, 24.85], [3.5, 2.89, 24.84], [3.52, 2.9, 22.76], [4.38, 5.66, 22.76], [5.25, 3.84, 20.59], [2.63, 4.74, 20.65], [3.51, 2.9, 20.69], [3.48, 2.81, 18.62], [4.37, 5.67, 18.41], [8.77, 5.66, 28.85], [6.13, 6.58, 28.86], [7.01, 4.74, 29.2], [7.01, 4.74, 26.94], [7.89, 7.5, 26.95], [8.77, 5.66, 24.85], [6.14, 6.58, 24.85], [7.01, 4.74, 24.84], [7.0, 4.74, 22.76], [7.89, 7.5, 22.77], [8.77, 5.66, 20.67], [6.13, 6.58, 20.65], [7.02, 4.73, 20.69], [7.05, 4.78, 18.61], [7.87, 7.53, 18.68], [1.74, 1.97, 28.85], [7.89, 2.89, 28.86], [8.77, 1.05, 29.2], [8.77, 1.05, 26.94], [0.86, 3.81, 26.95], [1.74, 1.97, 24.85], [7.89, 2.89, 24.85], [8.77, 1.05, 24.84], [8.77, 1.05, 22.75], [0.87, 3.82, 22.77], [1.74, 1.96, 20.66], [7.9, 2.89, 20.65], [8.77, 1.05, 20.66], [8.77, 1.05, 18.54], [0.89, 3.79, 18.67], [7.01, 0.13, 28.85], [4.38, 1.05, 28.86], [5.26, 8.42, 29.2], [5.26, 8.43, 26.94], [6.14, 1.97, 26.95], [7.01, 0.12, 24.85], [4.38, 1.05, 24.85], [5.25, 8.42, 24.84], [5.25, 8.41, 22.76], [6.14, 1.97, 22.77], [7.01, 0.13, 20.66], [4.38, 1.05, 20.64], [5.24, 8.42, 20.69], [5.29, 8.53, 18.61], [6.17, 2.0, 18.61]], "relaxed_positions_A": [[2.2, 1.16, 6.64], [8.79, 3.47, 7.62], [0.0, 1.16, 9.13], [2.19, 3.46, 9.96], [0.05, 1.18, 12.75], [2.13, 3.74, 14.1], [1.89, 1.81, 16.84], [4.77, 3.28, 15.67], [2.2, 5.77, 6.64], [8.79, 8.08, 7.62], [0.0, 5.77, 9.13], [2.19, 8.07, 9.96], [8.77, 5.77, 12.58], [2.22, 8.06, 13.02], [2.41, 4.77, 16.92], [3.99, 8.03, 15.68], [6.59, 1.16, 6.64], [4.39, 3.47, 7.62], [4.4, 1.16, 9.13], [6.59, 3.46, 9.96], [4.4, 1.14, 12.55], [6.56, 3.47, 13.01], [6.83, 0.28, 16.8], [8.29, 3.47, 15.69], [6.59, 5.77, 6.64], [4.39, 8.08, 7.62], [4.4, 5.77, 9.13], [6.59, 8.07, 9.96], [4.4, 5.76, 12.65], [6.62, 8.41, 14.03], [6.33, 6.51, 16.96], [0.44, 7.84, 15.68], [3.49, 7.5, 28.9], [0.86, 8.42, 28.91], [1.74, 6.58, 29.24], [1.74, 6.58, 26.99], [2.62, 0.13, 27.0], [3.49, 7.5, 24.9], [0.86, 8.43, 24.9], [1.73, 6.58, 24.88], [1.75, 6.58, 22.79], [2.61, 0.12, 22.79], [3.49, 7.49, 20.65], [0.85, 8.43, 20.7], [1.73, 6.58, 20.69], [1.72, 6.57, 18.63], [2.59, 0.12, 18.62], [5.25, 3.81, 28.9], [2.62, 4.74, 28.91], [3.5, 2.89, 29.24], [3.49, 2.89, 26.99], [4.37, 5.66, 27.0], [5.25, 3.81, 24.9], [2.62, 4.74, 24.9], [3.49, 2.89, 24.88], [3.5, 2.9, 22.79], [4.37, 5.66, 22.78], [5.26, 3.82, 20.67], [2.63, 4.74, 20.69], [3.5, 2.89, 20.7], [3.49, 2.83, 18.64], [4.37, 5.65, 18.47], [8.77, 5.66, 28.9], [6.13, 6.58, 28.91], [7.01, 4.73, 29.24], [7.01, 4.74, 26.99], [7.89, 7.5, 27.0], [8.77, 5.66, 24.9], [6.13, 6.58, 24.9], [7.01, 4.74, 24.88], [7.0, 4.74, 22.79], [7.89, 7.5, 22.79], [8.77, 5.66, 20.71], [6.11, 6.57, 20.69], [7.02, 4.73, 20.7], [7.03, 4.73, 18.64], [7.85, 7.53, 18.71], [1.74, 1.97, 28.9], [7.89, 2.89, 28.91], [8.77, 1.05, 29.24], [8.77, 1.05, 26.99], [0.86, 3.81, 27.0], [1.73, 1.97, 24.9], [7.89, 2.89, 24.9], [8.77, 1.05, 24.88], [8.77, 1.05, 22.78], [0.86, 3.81, 22.79], [1.75, 1.95, 20.7], [7.9, 2.88, 20.71], [8.77, 1.05, 20.67], [8.76, 1.04, 18.58], [0.89, 3.78, 18.7], [7.01, 0.12, 28.9], [4.37, 1.05, 28.91], [5.25, 8.42, 29.24], [5.25, 8.43, 26.99], [6.13, 1.97, 27.0], [7.01, 0.12, 24.9], [4.37, 1.05, 24.9], [5.25, 8.42, 24.88], [5.24, 8.41, 22.79], [6.13, 1.97, 22.79], [7.0, 0.14, 20.72], [4.37, 1.05, 20.71], [5.24, 8.42, 20.7], [5.27, 8.5, 18.64], [6.16, 1.97, 18.63]], "largest_force_eV_per_A": 0.06}, "notes_on_the_results": {"warnings": ["The joined cell has rearranged, moving an atom of Pd in BaPd by 2.1 Å, and another search could end elsewhere.", "In the joined cell, through much of the slab of BaPd, some distances between neighbours have changed by about 0.5 Å beyond any strain, so it may no longer have the structure that is named."]}, "run_times": ["structure search with the learned potential PET-MAD and D3 (107 atoms): 188 s on 16 vCPUs (AMD EPYC).", "r²SCAN+rVV10 relaxation of a slab in our DFT code, 3 runs (32 to 107 atoms): 49 to 1,297 s each on 16 vCPUs (AMD EPYC, Intel Xeon).", "r²SCAN+rVV10 single point of a slab in our DFT code, 3 runs (32 to 107 atoms): 99 to 1,515 s each on 16 vCPUs (AMD EPYC, Intel Xeon).", "r²SCAN+rVV10 relaxation of a slab in our DFT code, 2 runs (75 atoms): 55 to 67 s each on 16 vCPUs (Intel Xeon).", "r²SCAN+rVV10 single point of a slab in our DFT code, 2 runs (75 atoms): 71 to 106 s each on 16 vCPUs (Intel Xeon)."]}